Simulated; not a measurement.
{"formula": "Rb3CeAc3O8", "space_group": "R-3m", "property": "Bader charges", "method": {"name": "r²SCAN, with Bader's analysis of the density", "program": "our DFT code", "known_error": "In our tests on over 100 crystals, our DFT code's and VASP's mean charges of an element differed by 0.01 e in the median, and by about 0.3 e at most, in perchlorates, where our DFT code's match a calculation with all the electrons."}, "notes": ["Sites are numbered by element in the order of the structure's list, and are given only where an element's atoms differ by 0.05 e or more.", "A Bader charge is not an oxidation state: in a salt it's usually smaller, and in an alloy it also counts how the atoms share the space.", "Our own script averages the atoms' charges, and gives any maximum of the density on a bond between two like atoms of a non-metal or metalloid to those atoms.", "The values leave out spin–orbit coupling.", "The remaining notes are on the crystal's structure and ground state.", "The gap in r²SCAN is typically 20 to 30% too narrow, by our tests.", "With spin–orbit coupling a gap in r²SCAN is usually too narrow, so it needn't be nearer the real one than the gap without."], "structure": {"cell": {"a": 7.601, "c": 19.767}, "sites": [["Rb", "9d", 0.5, 0, 0.5], ["Ce", "3a", 0, 0, 0], ["Ac", "9e", 0.5, 0, 0], ["O", "6c", 0, 0, 0.2716], ["O", "18h", 0.152, 0.848, 0.0565]], "relaxed_in": "r²SCAN", "starting_structure": "a calculated one from the Alexandria database"}, "values": {"mean_charges_e": {"Rb": 0.82, "Ce": 2.27, "Ac": 2.19, "O": -1.41}, "charges_of_unlike_sites_e": {"O1": -1.48, "O2": -1.39}, "mean_basin_volumes_Å3": {"Rb": 27.0, "Ce": 16.5, "Ac": 23.6, "O": 18.4}}, "ground_state": {"method": "r²SCAN", "program": "our DFT code", "energy_above_hull_meV_per_atom": 34, "magnetic_order": "none"}, "notes_on_the_results": {"notes": ["The basins leave out 4% of the cell, where the density is under 0.001 electrons per bohr³."]}, "run_times": {"this_property": ["Our DFT code, r²SCAN single point with Bader charges (15 atoms, 5×5×5 k-mesh): 40 s on 4 vCPUs (Intel Xeon)."]}}